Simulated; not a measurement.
{"formula": "Mo5SiP2", "space_group": "Immm", "property": "orbital make-up of the electronic states", "method": {"name": "r²SCAN, with Löwdin's projections of the states", "program": "our DFT code", "known_error": "In our tests on 61 crystals, our DFT code and VASP agreed within 0.05 eV on a centre and 1 point on a share nine times in ten, but another choice of orbitals often changes a share by 10 to 60% of itself, and typically moves a centre by 0.1 eV, or by 0.3 for an early metal's d and 0.7 for a metal's p."}, "notes": ["Our DFT code projects the states on free atoms' orbitals, made orthogonal by Löwdin's method, and our own script averages over energy, so counts and shares are approximate.", "A shell's centre is the mean energy of the middle 80% of its filled states, over all its element's atoms, and its marks are the means around their 10% and 90% points. Its count includes its share of the bonds, so a formally empty shell has one too.", "Energies are from the Fermi level, and states are counted down to −17 eV. A shell may have gaps between its marks, so its centre is a mean and needn't be a level. Weight in a distant band can pull a mark far out, and the centre too.", "Densities of states are of both spins, and are converged to about 5%, except beside narrow peaks and in dips. Those at the Fermi level are averaged over about 0.1 eV, so beside a steep edge they take in its tail.", "The rest of the states lies in shells that aren't named, such as most elements' outer s, or in no orbital, as between the atoms. Most metals' empty p shells aren't projected on, so their neighbours' counts and shares take in part of that weight."], "structure": {"cell": {"a": 3.171, "b": 6.295, "c": 11.756}, "sites": [["Mo", "2a", 0, 0, 0], ["Mo", "8l", 0, 0.2448, 0.3674], ["Si", "2d", 0.5, 0, 0.5], ["P", "4i", 0, 0, 0.2135]], "relaxed_in": "r²SCAN", "starting_structure": "a calculated one from the Alexandria database"}, "values": {"filled_shells": {"Mo 4d": {"electrons_per_atom": 5.4, "centre_eV": -2.94, "lower_mark_eV": -6.4, "upper_mark_eV": -0.6}, "Si 3p": {"electrons_per_atom": 2.7, "centre_eV": -3.8, "lower_mark_eV": -6.2, "upper_mark_eV": -2.0}, "P 3p": {"electrons_per_atom": 3.3, "centre_eV": -5.18, "lower_mark_eV": -6.8, "upper_mark_eV": -2.6}}, "states_at_the_fermi_level_per_eV_per_atom": 0.59, "mean_states_per_eV_per_atom_in_ranges_from_the_fermi_level": {"−1.5 to 0 eV": 0.65, "−0.3 to 0 eV": 0.6, "0 to 0.3 eV": 0.58, "0 to 1.5 eV": 0.58}, "shares_at_the_fermi_level_percent": {"Mo 4d": 88, "P 3p": 3, "Si 3p": 3, "the rest": 6}, "states_at_the_fermi_level_per_eV_per_atom_of_its_element": {"Mo 4d": 0.83, "Si 3p": 0.13, "P 3p": 0.066}}, "ground_state": {"method": "r²SCAN", "program": "our DFT code", "energy_above_hull_meV_per_atom": 117, "magnetic_order": "none"}, "notes_on_the_results": {"notes": ["Within 1.5 eV of the Fermi level the density of states, per eV and atom and averaged over about 0.1 eV, is highest (0.78) at −0.50 eV. Within 1.5 eV of the Fermi level it is lowest (0.50) at +1.10 eV."]}, "run_times": {"this_property": ["Our DFT code, r²SCAN single point with density of states (8 atoms, 12×12×12 k-mesh, 21×21×21 k-mesh for the density of states): 45 s on 16 vCPUs (AMD EPYC)."]}}